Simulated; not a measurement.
{"formula": "CsKTiSe3", "space_group": "C2/m", "property": "electric field gradients and quadrupole couplings", "method": {"name": "r²SCAN+rVV10", "program": "dft", "known_error": "In our tests on 74 crystals, 83 quadrupole couplings of various elements lay typically 10% from the measured ones, and within 25% four times in five, though small ones can be far off."}, "notes": ["The gradients are for atoms at rest. Vzz is the tensor's principal value of largest size. A coupling is the size of eQVzz/h, for the isotope's tabulated quadrupole moment Q (Stone, IAEA, INDC(NDS)-0833, 2021). A site's number counts its element's sites in the structure's order.", "The remaining notes are on the crystal's structure and ground state.", "The gap in r²SCAN+rVV10 is typically 20 to 30% too narrow, by our tests."], "caution": "Some of these results are doubtful; see the notes after them.", "structure": {"cell": {"a": 13.989, "b": 7.189, "c": 10.174, "beta": 126.28}, "sites": [["Cs", "4i", 0.1943, 0, 0.8241], ["K", "4i", 0.4167, 0, 0.6408], ["Ti", "4i", 0.123, 0, 0.1884], ["Se", "4g", 0, 0.2535, 0], ["Se", "4i", 0.1249, 0, 0.418], ["Se", "4i", 0.3133, 0, 0.254]], "relaxed_in": "r²SCAN+rVV10", "starting_structure": "a guess, made by putting other elements into another crystal's structure, and relaxing or resizing it with learned potentials"}, "values": {"sites": {"Cs": {"Vzz_1e21_V_per_m2": 2.82, "asymmetry": 0.83, "isotope": "133Cs", "quadrupole_coupling_size_MHz": 0.234, "highest_NQR_line_MHz": 0.046}, "K": {"Vzz_1e21_V_per_m2": -1.05, "asymmetry": 0.37, "isotope": "39K", "quadrupole_coupling_size_MHz": 1.54, "highest_NQR_line_MHz": 0.785}, "Ti": {"Vzz_1e21_V_per_m2": 4.62, "asymmetry": 0.27, "Vzz_axis": "along b", "isotope": "49Ti", "quadrupole_coupling_size_MHz": 27.6, "highest_NQR_line_MHz": 5.87}, "Se1": {"Vzz_1e21_V_per_m2": -4.55, "asymmetry": 0.81}, "Se2": {"Vzz_1e21_V_per_m2": 6.94, "asymmetry": 0.24}, "Se3": {"Vzz_1e21_V_per_m2": 4.76, "asymmetry": 0.41}}}, "ground_state": {"method": "r²SCAN+rVV10", "program": "dft", "energy_above_hull_meV_per_atom": 14, "magnetic_order": "none"}, "notes_on_the_results": {"notes": ["Where the asymmetry is near 1, Vzz's sign and axis say little."]}, "run_times": {"this_property": ["r²SCAN+rVV10 single point with electric field gradients (12 atoms, 108 k-points): 21 s on 16 vCPUs (Intel Xeon)."]}}